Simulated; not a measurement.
{"formula": "La8AuGa2", "space_group": "C2/m", "property": "plasma frequency and Fermi velocity", "method": {"name": "r²SCAN", "program": "The DFT code and BoltzTraP2 26.3.1", "known_error": "In our tests on 28 metals, its plasma frequencies missed the measured ones by 13% in the median and were mostly too high, most of all in the magnets Fe and FeSn, at 1.7 and 2.6 times the measured."}, "notes": ["BoltzTraP2 interpolated the bands from 1332 irreducible k-points. The sums over the Fermi surface are at 300 K, without spin–orbit coupling. The plasma frequency is Drude's, unscreened. All electrons are taken to have one mean free path λ, which isn't calculated. Correlations that make electrons heavier are left out."], "structure": {"cell": {"a": 19.522, "b": 5.223, "c": 6.954, "beta": 103.9}, "sites": [["La", "4i", 0.0921, 0, 0.4608], ["La", "4i", 0.1609, 0, 0.9724], ["La", "4i", 0.2901, 0, 0.7013], ["La", "4i", 0.4802, 0, 0.2199], ["Au", "2a", 0, 0, 0], ["Ga", "4i", 0.3182, 0, 0.2683]], "relaxed_in": "r²SCAN", "starting_structure": "a calculated one from the Alexandria database"}, "values": {"plasma_frequency_eV": 2.12, "rms_fermi_velocity_1e5_m_per_s": 2.5, "resistivity_times_mean_free_path_1e-16_ohm_m2": 29.4, "lowest_plasma_frequency_eV": 1.72, "highest_plasma_frequency_eV": 2.32, "resistivity_times_mean_free_path_along_best_axis_1e-16_ohm_m2": 25.6, "resistivity_times_mean_free_path_along_worst_axis_1e-16_ohm_m2": 40.5}, "ground_state": {"method": "r²SCAN", "program": "dft", "energy_above_hull_meV_per_atom": 35, "magnetic_order": "none"}, "notes_on_the_results": {"notes": ["The plasma frequency is 2.32 eV at 18° from c, 2.26 along b and 1.72 at 18° from the normal to the bc plane, with a root mean square of 2.12. On their own k-mesh, these sums have 0.86 states per eV and atom at the Fermi level.", "The resistivity times λ is 25.6 × 10⁻¹⁶ Ω m² at 20° from c, 26.2 along b and 40.5 at 20° from the normal to the bc plane, with a harmonic mean of 29.4."]}, "run_times": {"this_property": ["r²SCAN single point with band energies, 7 runs (11 atoms, 128 k-points): from 16 s (bands at 69 k-points) to 96 s (bands at 1,332 k-points) on 16 vCPUs (AMD EPYC), summing to 4.7 min.", "BoltzTraP2, band interpolation and Boltzmann transport, 4 runs (11 atoms, 9 bands): from 3 s (69 irreducible k-points) to 7 s (1,332 irreducible k-points) on 4 vCPUs (AMD EPYC), summing to 16 s.", "Together these used 75 vCPU-minutes."]}}